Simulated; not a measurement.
{"property": "core-level binding energies and their shifts (XPS)", "surface": "bare Mo(110)", "species": "What this step leaves on the surface.", "step": "Further dissociation, on bare Mo(110): first SiH₄ dissociates at its bond to H; then the fragment gives H to the face; and in this step the fragment gives H to the face", "equation": "SiH₂* → SiH* + H*", "notation": "A star marks what is bound to the surface.", "molecules": ["SiH₄, silane"], "structure_from": "r²SCAN+rVV10 in our DFT code relaxed it, after a search with a learned potential. In that functional the step's energy is -0.44 eV, where a negative one is downhill. That doesn't show that the step occurs, and the product may have lower forms.", "series": ["Core levels after a step on several surfaces: first SiH₄ dissociates at its bond to H; then the fragment gives H to the face; and in this step the fragment gives H to the face, changing the surface", "Core levels after a step on bare Mo(110): SiH₄ loses one H after another, the first as it arrives from the gas, changing the number of ligands already lost"], "slab": "The slab was cut from the bulk crystal, with 4 atomic layers. The lowest 2 are held at the bulk's places. Here its cell has 64 Mo, Si and 4 H in all, on 1.12 nm², which makes 0.89 of the added species per nm².", "definition": "A binding energy is the energy that takes one electron out of that atom's core shell, with the other electrons relaxed and the nuclei held, as in the main line of an X-ray photoelectron spectrum (XPS). It counts from the Fermi level. For a shift from a gas, the clean face's work function is added. A shift is this line less the other, so that a positive one is a higher binding energy. Its initial-state part is the change in the depth of the shell's Kohn–Sham level without a hole, and its final-state part is the rest, which is negative where the hole is better screened. Satellites, multiplets and vibrations are left out.", "method": "Plane-wave PAW DFT in VASP 6.6.1, in r²SCAN, RPBE and PBEsol, all on that one structure, with a cutoff of 450 eV, real-space projectors, Gaussian smearing of 0.15 eV, a Γ-centred 3×3 mesh, and the Coulomb kernel cut off across the vacuum. The PAW files are Mo_sv, Si_GW and H. Each energy is the difference of two self-consistent total energies, with and without the hole (ΔSCF). The hole is spherical and has no spin, and the rest of the core is frozen. The runs have no spin. The electron goes to the Fermi level. Our own classical correction, for a charge and its mirror image with the calculated dipole, takes out the repulsion of the hole's periodic images. Charges are Bader's, from critic2, and count the hole's own. They're only a rough guide to a shift, since a hole makes its atom's basin swell, and the border between two atoms of one element moves easily. So a species' gain of Bader electrons overstates what the hole draws from the slab, most of all where its atom is bonded to the surface. A bond here is a distance within about 0.4 Å of the sum of two covalent radii. For H that is 0.3 Å, so a line's fragment may be named without an H that bridges to the surface.", "scale": "The calculation gives only differences, so each functional is made to match one measured line of each element, which no shift depends on: Si 2p3/2 at 107.1 eV in SiH4 gas (our estimate from the 107.3 eV that Ozaki et al., 2016 give for Si 2p, which we take for the doublet's centre); Mo 3d5/2 at 227.9 eV from the Fermi level in molybdenum (as given by the X-Ray Data Booklet).", "known_errors": "Our lab check was on faces of metals, clean and with atoms or small molecules. r²SCAN missed 19 measured shifts of the substrate's own top atoms by 0.07 eV on average, or 20% of their mean size (RPBE by 0.06 eV and PBEsol by 0.06 eV), and by 0.1 at most, and had the right sign in 15 of the 15 of 0.2 eV or more. It missed 34 binding energies by 0.20 eV on average, or 0.05% (RPBE by 0.26 eV and PBEsol by 0.27 eV), and by 0.7 at most. In a change of those from one species or surface to another it missed by 0.29 eV, or 23% of the changes' mean size. That met our own marks. It had no case like this one, with such a species on this sort of substrate, so these values' errors may be larger. On the molecules by which we chose the PAW files, r²SCAN's shifts differed on average from those of all-electron PySCF, whose whole core relaxes, by 0.18 eV for Si (7%; 6 molecules; 0.11 eV in the final-state part alone) and 0.17 eV for Mo (3%; 4 molecules; 0.04 eV in the final-state part alone). In tests on Al, Cu or Ru, a line moved by 0.02 eV on average and 0.07 at most with the holes twice as far apart, at the same coverage (6 holes, in PBEsol); by 0.01 eV on average and 0.02 at most with a finer k-mesh (6 holes, in PBEsol); by 0.04 eV on average and 0.14 at most with a cutoff of 600 eV and exact projectors (6 holes, in r²SCAN). At the top of a tall species the holes' distance moved one by 0.11 eV. No thicker slab of a metal was tested. No shift of a surface species from a free molecule was checked against measurements, and such a one also has the error of the face's vacuum level. The lines are for this coverage, and include the field of the species in the other cells. In three PBEsol tests outside metals, a quarter of the coverage moved a line by 0.14 to 0.37 eV, or 14 to 27% of the species' change to the vacuum level. A line also depends on its structure: bonds 0.02 Å shorter moved one molecule's Hf 4f by 0.22 eV.", "substrate": {"about": "Its own lines are of a hole in a supercell of 64 atoms of the bulk crystal, at the slab's calculated lattice. The scales' crystals have lattices of their own, so even a pure metal's line can differ a little from the one that sets its scale.", "binding_energy_eV": {"Mo 3d5/2": {"r²SCAN": 227.9, "RPBE": 227.9, "PBEsol": 227.9}}, "clean_face's_work_function_eV": {"r²SCAN": 4.63, "RPBE": 4.45, "PBEsol": 4.74}, "work_function_with_the_species_in_r²SCAN_eV": 4.65}, "lines": [{"line": "Si 2p3/2", "atom": "Si1", "which_is": "Si in SiH, bonded to H, and to 4 Mo of the surface", "atoms_like_it_with_itself": 1, "bond_lengths_ang": {"H": [1.49], "surface Mo": [2.44, 2.45, 2.72, 2.88]}, "height_over_the_clean_face's_outermost_heavy_atom_ang": 1.9, "binding_energy_eV": {"r²SCAN": 98.56, "RPBE": 98.67, "PBEsol": 98.79}, "shifts": [{"from": "free SiH4's Si bonded to 4 H", "eV": {"r²SCAN": -3.91, "RPBE": -3.98, "PBEsol": -3.57}, "initial-state_part_in_r²SCAN_eV": 0.22, "final-state_part_in_r²SCAN_eV": -4.13}], "in_r²SCAN": {"bader_charge_without_and_with_the_hole_e": [0.34, -0.38], "species'_gain_of_bader_electrons_with_the_hole": 1.38, "correction_for_the_hole's_images_already_included_eV": 0.0}}, {"line": "Mo 3d5/2", "atom": "Mo2", "which_is": "surface Mo bonded to H and 10 Mo, and to Si of the species", "atoms_like_it_with_itself": 3, "bond_lengths_ang": {"H": [1.97], "Mo": "2.69 to 3.27", "species Si": [2.44]}, "height_over_the_clean_face's_outermost_heavy_atom_ang": 0.0, "binding_energy_eV": {"r²SCAN": 227.69, "RPBE": 227.68, "PBEsol": 227.67}, "shifts": [{"from": "the substrate's own line", "eV": {"r²SCAN": -0.2, "RPBE": -0.22, "PBEsol": -0.23}, "initial-state_part_in_r²SCAN_eV": -0.16, "final-state_part_in_r²SCAN_eV": -0.04}], "in_r²SCAN": {"bader_charge_without_and_with_the_hole_e": [0.13, -0.36], "range_of_the_like_atoms'_initial-state_shifts_from_this_one_eV": [0.0, 0.16], "correction_for_the_hole's_images_already_included_eV": 0.0}}, {"line": "Mo 3d5/2", "atom": "Mo3", "which_is": "surface Mo bonded to H and 10 Mo", "atoms_like_it_with_itself": 6, "bond_lengths_ang": {"H": [2.02], "Mo": "2.66 to 3.15"}, "height_over_the_clean_face's_outermost_heavy_atom_ang": 0.0, "binding_energy_eV": {"r²SCAN": 227.73, "RPBE": 227.71, "PBEsol": 227.71}, "shifts": [{"from": "the substrate's own line", "eV": {"r²SCAN": -0.16, "RPBE": -0.19, "PBEsol": -0.19}, "initial-state_part_in_r²SCAN_eV": -0.03, "final-state_part_in_r²SCAN_eV": -0.13}], "in_r²SCAN": {"bader_charge_without_and_with_the_hole_e": [0.08, -0.36], "range_of_the_like_atoms'_initial-state_shifts_from_this_one_eV": [-0.05, 0.01], "correction_for_the_hole's_images_already_included_eV": 0.0}}, {"line": "Mo 3d5/2", "atom": "Mo4", "which_is": "surface Mo bonded to 10 Mo, and to Si of the species", "atoms_like_it_with_itself": 1, "bond_lengths_ang": {"Mo": "2.71 to 3.16", "species Si": [2.88]}, "height_over_the_clean_face's_outermost_heavy_atom_ang": 0.1, "binding_energy_eV": {"r²SCAN": 227.78, "RPBE": 227.76, "PBEsol": 227.76}, "shifts": [{"from": "the substrate's own line", "eV": {"r²SCAN": -0.11, "RPBE": -0.14, "PBEsol": -0.14}, "initial-state_part_in_r²SCAN_eV": 0.02, "final-state_part_in_r²SCAN_eV": -0.13}], "in_r²SCAN": {"bader_charge_without_and_with_the_hole_e": [0.1, -0.34], "correction_for_the_hole's_images_already_included_eV": 0.0}}], "agreement_of_the_functionals": {"shifts_whose_sign_they_agree_on": 4, "shifts_whose_sign_they_disagree_on": 0, "their_mean_span": "0.12 eV, or 11% of the shifts' mean size"}, "clean_face's_top_atoms'_binding_energies_in_r²SCAN_eV": ["Mo bonded to 10 Mo, 0.0 Å deep: 227.71", "Mo bonded to 14 Mo, 2.1 Å deep: 228.03"], "structure": {"about": "In Å, with z along the outward normal. The atoms with lines are numbered, and the rest of the species and the slab's nearest atoms follow.", "cell_ang": [[10.891, 0.0, 0.0], [-3.63, 10.268, 0.0], [0.0, 0.0, 20.0]], "atoms": ["Si1 0.00 0.00 0.00", "Mo2 -0.89 -1.37 -1.82", "Mo3 -4.47 1.25 -1.82", "Mo4 1.85 -1.31 -1.77", "H 0.09 -0.06 1.49", "H -1.26 -2.99 -0.76", "H -3.06 2.16 -0.69", "Mo 0.99 1.30 -1.82", "Mo -3.56 2.52 -3.97", "Mo -1.78 -2.63 -4.02", "Mo -7.16 1.23 -1.84", "Mo -3.61 -1.29 -1.86", "Mo -5.40 -0.04 -4.00", "Mo 0.96 -2.61 -3.98", "Mo 2.78 -0.03 -3.98", "Mo -1.71 1.21 -1.72", "Mo 2.74 -3.87 -1.85", "Mo 4.57 -1.29 -1.85", "Mo 0.05 -0.03 -4.00", "Mo 0.08 -3.93 -1.84", "Mo -5.41 3.83 -1.86", "Mo -2.67 -0.04 -3.98", "Mo -2.70 -3.88 -1.85", "Mo -6.29 2.53 -3.98", "Mo -2.67 3.80 -1.82", "Mo 3.67 -2.60 -3.97", "H -8.49 2.18 -0.76"]}, "run_times": ["the ground state of a slab in VASP, in PBEsol and then RPBE and then r²SCAN (69 atoms): 6,650 s on 16 vCPUs (Intel Xeon).", "a core hole of a slab in VASP, in PBEsol and then RPBE and then r²SCAN, 4 runs (69 atoms): 2,815 to 3,632 s each on 16 vCPUs (AMD EPYC)."]}